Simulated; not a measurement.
{"formula": "Na3Mn2Br8", "space_group": "C2/m", "property": "relaxed structure and formation energy", "method": {"name": "r²SCAN+U+rVV10 (U = 1.7 eV on Mn)", "program": "dft", "known_error": "On oxides and halides with a U in our tests, it missed measured formation enthalpies by 0.03 eV per atom and volumes by 2% on average. Its competing phases and elements may have used any of our builds. Put on one zero, their energies agreed within 0.13 meV per atom in nine of ten, but about one magnetic run in fifty ended in another state."}, "notes": ["A learned potential took the relaxation's first steps, and DFT finished it. No distortion of lower symmetry was looked for, except any that an order of spins or orbitals brings, so the crystal may be unstable against one.", "The hull is built from a list of measured and predicted phases of these elements, in the same method. Most of those were relaxed by a learned potential and then loosely by DFT, which in a few left the potential's cell as it was.", "The energies of the metals with a U, and of O₂, F₂ and Cl₂, each have a shift that is fitted to measured formation enthalpies.", "The states at the Fermi level are averaged over about 0.1 eV.", "A label such as Na1 counts that element's sites, in the structure's order.", "The formation energy is relative to bcc Na, Mn's fitted energy and solid Br₂.", "Our list of phases has no other structure of this formula, so none was compared.", "r²SCAN+U+rVV10 can choose the wrong magnetic order, or give one to a crystal that really has none."], "caution": "Some of these results are doubtful; see the notes after them.", "structure": {"cell": {"a": 13.895, "b": 7.937, "c": 6.668, "beta": 106.89}, "sites": [["Na", "2a", 0, 0, 0], ["Na", "4h", 0, 0.2589, 0.5], ["Mn", "4i", 0.2492, 0, 0.494], ["Br", "4i", 0.1338, 0, 0.7318], ["Br", "4i", 0.3618, 0, 0.2596], ["Br", "8j", 0.1404, 0.2496, 0.2564]], "relaxed_in": "r²SCAN+U+rVV10 (U = 1.7 eV on Mn)", "before_relaxation": {"source": "a calculated one from the Alexandria database", "space_group": "C2/m", "cell": {"a": 14.058, "b": 8.114, "c": 7.242, "beta": 108.18}, "sites": [["Na", "2a", 0, 0, 0], ["Na", "4h", 0, 0.2545, 0.5], ["Mn", "4i", 0.2458, 0, 0.4937], ["Br", "4i", 0.1403, 0, 0.7192], ["Br", "4i", 0.3572, 0, 0.2881], ["Br", "8j", 0.1389, 0.2431, 0.2745]]}}, "values": {"formation_energy_eV_per_atom": -1.335, "energy_above_hull_meV_per_atom": 77, "band_gap_eV": 0.0, "states_at_fermi_level_per_eV_per_atom": 0.43, "unenhanced_sommerfeld_coefficient_mJ_per_K2_per_mol_of_atoms": 1.02, "density_g_per_cm3": 3.86, "volume_Å3_per_atom": 27.06, "magnetic_order": "ferromagnetic", "kind_of_order_is_decided_in_this_method": false, "net_moment_μB_per_formula_unit": 9.0, "dimensions_of_bonding": 3, "is_polar": false, "nearest_neighbours_Å": {"Mn–Br": 2.51, "Na–Br": 2.85}, "neighbours": {"Na1": "6 Br (2 at 2.93 and 4 at 2.95 Å) [NaBr₆ octahedron, angles 84 to 96°]", "Na2": "6 Br (2 at 2.85, 2 at 2.88 and 2 at 2.90 Å) [NaBr₆ octahedron, angles 81 to 99°]", "Mn": "6 Br at 2.51 to 2.76 Å [MnBr₆ octahedron, angles 87 to 94°]", "Br1": "1 Mn at 2.56 Å and 3 Na (2 at 2.90 and 1 at 2.93 Å)", "Br2": "1 Mn at 2.51 Å and 2 Na at 2.85 Å", "Br3": "2 Mn at 2.71 and 2.76 Å and 2 Na at 2.88 and 2.95 Å"}, "shortest_distances_of_other_pairs_Å": {"Na–Na": 3.83, "Na–Mn": 3.97, "Mn–Mn": 3.97}, "lowest_mixture_of_other_formulas": [{"formula": "MnBr2", "space_group": "P-3m1", "share_of_atoms": 0.462, "formation_energy_eV_per_atom": -1.259, "structure_is_from": "the Materials Project"}, {"formula": "NaBr", "space_group": "Fm-3m", "share_of_atoms": 0.462, "formation_energy_eV_per_atom": -1.8, "structure_is_from": "the Materials Project"}, {"formula": "Br2", "share_of_atoms": 0.077}], "energy_above_that_mixture_meV_per_atom": 77}, "notes_on_the_results": {"notes": ["Through its 6 Br, Na1 shares edges with 4 Na and 2 Mn, and corners with 6 Mn. Through its 6 Br, Na2 shares edges with 4 Na and 4 Mn. Through its 6 Br, Mn shares edges with 5 Na and 2 Mn, and corners with 3 Na.", "The magnetic order is undecided, since the lowest states are too close to rank with confidence.", "Occupations of the d shells' natural orbitals, out of 1 for each spin, with U = 1.7 eV on Mn: Mn, majority 1.00 × 4, 0.89 and minority 0.15, 0.10, 0.04 × 2, 0.02.", "The electrons with a U may settle in several states, and this is the lowest that a search found in this cell.", "The crystal comes out as a metal with its U, which suits insulators: a U favours moments, and an order of charges or orbitals that would open a gap can be missed."]}, "run_times": {"relaxation_and_ground_state": ["The learned potential PET-OMat, first guess at the structure, which DFT may not use (13 atoms): 15 s on 4 vCPUs (Intel Xeon).", "r²SCAN+U+rVV10 single point, 4 runs (13 atoms, spin-polarised): from 9 s to 24 s (both of those: 30 k-points) on 4 vCPUs, summing to 68 s.", "r²SCAN+U+rVV10 single point, 25 runs (spin-polarised): from 9 s (13 atoms, 84 k-points, light settings) to 87 s (26 atoms, 160 k-points) on 16 vCPUs (Intel Xeon), summing to 11 min.", "r²SCAN+U+rVV10 search for the lowest filling of the orbitals, 2 runs (13 atoms, 9 k-points, spin-polarised, light settings): 12 to 33 s each on 4 vCPUs (AMD EPYC).", "r²SCAN+U+rVV10 relaxation, 2 runs (13 atoms, spin-polarised): 20 s (120 k-points, 2 steps) and 32 s (105 k-points, 7 steps) on 16 vCPUs (Intel Xeon).", "r²SCAN+U+rVV10 single point with band energies, 2 runs (13 atoms, 320 k-points, spin-polarised): 21 s (bands at 5 k-points) and 46 s (bands at 198 k-points) on 16 vCPUs (Intel Xeon).", "Together these used 3.6 vCPU-hours."]}}